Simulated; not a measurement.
{"formula": "Al4SnO7", "space_group": "Pmn2_1", "property": "point defect", "of": {"defect": "N on O's site", "site": ["O", "4b", 0.2199, 0.3643, 0.1676]}, "method": {"name": "r²SCAN supercell at one k-point, searched from several starting structures in PBEsol, relaxed in VASP, given its energies by single points in our DFT code, corrected for its size, and set against HSE06's band edges", "program": "VASP 6.6.1 for the supercells' structures, with our DFT code for their energies, our DFT code for the band edges and the permittivity, and pydefect 0.10.1 for the correction", "known_error": "Twenty-four acceptors' levels were 0.26 eV from measured ones on average, and mostly too deep, and localised holes were up to 0.8 eV too deep; formation energies were 0.5 eV off for Schottky and Frenkel pairs, nearly all in halides, and a like calculation of neutral oxygen vacancies was 0.8 eV off. All those tests but the oxygen vacancies' had VASP's energies for the supercells, and not our DFT code's. The cells weren't relaxed again in our DFT code, which would usually change the energies only slightly. A capture's relaxation and emission peak are more sensitive to that."}, "notes": ["The remaining notes are on the crystal's structure and ground state.", "The gap in r²SCAN is typically 20 to 30% too narrow, by our tests."], "caution": "Some of these results are doubtful; see the notes after them.", "structure": {"cell": {"a": 12.64, "b": 5.177, "c": 4.966}, "sites": [["Al", "4b", 0.1207, 0.1699, 0], ["Al", "4b", 0.2443, 0.6732, 0.0139], ["Sn", "2a", 0, 0.6663, 0.3401], ["O", "2a", 0, 0.3104, 0.1005], ["O", "4b", 0.1237, 0.8375, 0.0835], ["O", "4b", 0.1479, 0.1957, 0.6646], ["O", "4b", 0.2199, 0.3643, 0.1676]], "relaxed_in": "r²SCAN", "starting_structure": "a calculated one from the Alexandria database"}, "values": {"host_band_gap_eV": 4.67, "stable_charges": [0, -1], "further_charges_may_be_stable": true, "transition_levels": [{"charges": "0/-1", "above_valence_band_eV": 2.13, "below_conduction_band_eV": 2.53, "kind": "hole localised at the defect"}], "formation_energy_with_fermi_level_at_valence_band_top_eV": {"0": 2.85, "-1": 4.98}, "formation_energy_with_fermi_level_in_mid_gap_eV": 2.65, "growth_for_these_energies": {"favours_the_defect": "most", "chemical_potentials_from_elements_at_0_K_eV": {"N": -1.03, "O": -2.8}, "in_equilibrium_with": ["the phases into which the crystal would decompose, in its place", "N₂ gas at 1000 K and 1 bar", "elemental Sn", "solid SnO₂ from the Materials Project"]}, "unpaired_electrons": {"0": 1, "-1": 0}, "capture_of_a_carrier": {"charge_before": 0, "captures": "electron", "zero_phonon_line_eV": 2.53, "relaxation_energy_eV": 1.12, "mean_phonon_energy_meV": 73, "huang_rhys_factor": null, "classical_barrier_to_nonradiative_capture_eV": 0.45, "emission_peak_if_radiative_eV": 1.42, "emission_width_at_300_K_eV": 0.71}}, "ground_state": {"method": "r²SCAN", "program": "our DFT code", "energy_above_hull_meV_per_atom": 110, "magnetic_order": "none"}, "notes_on_the_results": {"notes": ["Charges from +1 to −1 were calculated, in a supercell of 96 atoms whose images lie 10.4 Å apart. There, at one mean-value k-point, away from Γ, VASP relaxed twelve defect structures with PBEsol, and then, with r²SCAN, the best at each charge that the defect held. A relaxation stops, often at its first step in the second functional, once it is predicted to gain under 4 meV more in the first or 8 meV in the second, and that gain is counted. One that runs out of steps may have up to 50 meV left. The size correction (after Kumagai and Oba) uses a static permittivity of 5.7 to 8.5 by axis. Of three sites it is on the one that is lowest at a charge of −1, by 0.16 and 0.39 eV in PBEsol. Its other charges were started only there, and on another site its levels may differ. Of the four sites that O has, only three were calculated.", "Aligned by the mean electrostatic potential, HSE06's valence-band top lies 0.50 eV below r²SCAN's, and its conduction-band bottom 0.22 eV above r²SCAN's, whose gap is 3.95 eV with the supercell's settings. These values leave out spin–orbit coupling, which narrows the ground state's gap by 0.02 eV. Unless it is said below, a deep level stays put while those edges move, so its depth changes by that edge's shift.", "The formation energies and levels are from single points in our DFT code with r²SCAN, at the same k-point, on the structures that VASP relaxed: the perfect cell's and the defect's at charges of +1, 0 and −1, and also as the trapped hole distorts it. The elements' energies are our DFT code's too, as the chemical potentials are. The structures, the spins, the orbitals that decide which states count and the relaxation that follows a capture are VASP's. So are r²SCAN's own gap and band edges above, and the energy by which the perfect crystal traps a carrier, which therefore compares only roughly with the energies here.", "At the level (0/−1) the hole is localised on a single N (one with 3 Al and 1 Sn neighbours). Its energy is taken from the orbital that it empties, in the distorted cell with that orbital filled, since r²SCAN would spread it out, and moves with the valence-band top from r²SCAN to HSE06. It isn't known whether the defect can turn positive, since no starting structure put a second hole into the first one's distortion.", "At a charge of −1, it has 3 Al at 1.81 Å, where O had 3 Al at 1.80 Å. At a charge of 0 the defect has the localised hole. 78% of its orbital is on one N. The N's 3 bonds to Al, of 1.81 Å, lengthen by 0.05 Å, and its bond to Sn, of 2.56 Å, lengthens by 0.80 Å. The N moves 0.40 Å relative to those neighbours.", "These energies put the crystal 110 meV per atom above its competing phases of other formulas, so it is taken as level with them, which narrows the chemical potentials' range or fixes them.", "At a charge of 0 the defect can capture an electron from the conduction-band bottom, which frees 2.53 eV. The atoms then move, by 6.3 amu^½ Å in mass-weighted distance, and give 1.12 eV to phonons, so the emission peaks at 1.42 eV. Of that relaxation, 0.37 eV is the correction for the cell's size, mostly for the ions' polarisation beyond it. The motion and its forces are only those within the cell. By the forces that set off that motion, the phonons' mean energy is 73 meV, and so the Huang–Rhys factor is 15. That makes the band 0.67 eV wide at half its height in the cold, and 0.71 eV at 300 K. The two states' parabolas cross 0.45 eV up, which is the classical barrier to capture without light. Any error in HSE06's gap passes into these energies. Stiff modes rule the phonons' mean energy, and far softer ones the atoms' motion, so that Huang–Rhys factor can't be trusted. The electron is taken from its band's edge, though by this method it first traps itself in this crystal, by 0.46 eV, which would lower the zero-phonon line by as much. In our tests in GaN, this method's emission peaks were 0.15 to 0.9 eV too low.", "These further numbers aren't settled. A state at a charge of +1 isn't counted, since this method can't put a further, loosely held hole on the same footing as the trapped first one. If it is counted, then by r²SCAN's own states, at +1, 0 and −1, without the trapped one, (+1/0) lies 0.39 eV above the valence-band top.", "By this method a hole also traps itself in the perfect crystal, by 0.74 eV, so no more than the rest of its depth binds it to the defect.", "N₂ and O₂ are taken as no richer than at 1000 K and 1 bar, and all else is at 0 K. No growth is in equilibrium with so unstable a crystal. Its own atoms' chemical potentials are on average 0.11 eV higher than those that are used, and one element's may be many times that, which would shift the formation energies, but not the levels.", "Only the nearest neighbours are listed, so longer bonds may be left out. HSE06 often makes so wide a gap too narrow, by a few tenths of an eV or, in the widest, by over 2 eV, so levels may lie further from one edge or both than is given, and one just inside the true gap may be missed. The edges' error also passes into the formation energies of charged states, and of those with a shallow or localised carrier."]}, "run_times": {"this_property": ["Our DFT code, r²SCAN single point (24 atoms, 32 k-points): 14 s on 4 vCPUs (AMD EPYC).", "Our DFT code, HSE06 single point with band energies (24 atoms, 18 k-points, bands at 1 k-point): 74 s on 16 vCPUs (AMD EPYC).", "Our DFT code, r²SCAN single point with band energies (24 atoms, 64 k-points, bands at 4 k-points): 19 s on 4 vCPUs (AMD EPYC).", "Our DFT code, r²SCAN DFPT Γ-point phonons, permittivity and Born charges with their ground state (24 atoms, 32 k-points, further k-points of its own for the field's response): 62 s on 16 vCPUs (AMD EPYC).", "pydefect, finite-size charge corrections, 25 runs: 2 to 5 s each on 4 vCPUs (AMD EPYC), summing to 76 s.", "Our DFT code, r²SCAN single point, 5 runs (96 atoms, 1 k-point): from 52 s to 2.2 min (spin-polarised) on 4 vCPUs (Intel Xeon), summing to 6.4 min.", "Our DFT code, r²SCAN single point with band energies (24 atoms, 64 k-points, bands at 14 k-points): 51 s on 4 vCPUs (Intel Xeon).", "Its runs, timed or not, include those on the perfect crystal, and any on an element, but not those behind its hull of competing phases."]}}